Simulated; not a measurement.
{"formula": "AgC4N3", "space_group": "Ima2", "property": "refractive index and optical absorption", "method": {"name": "r²SCAN+rVV10 by independent particles, moved to HSE06's gap, without excitons, local fields, phonons or spin–orbit coupling", "program": "dft", "known_error": "In our tests on 54 crystals with direct gaps over 1.2 eV, it missed the refractive index measured below the gap by 3% on average, while Abbe numbers were about a quarter too high, and absorption near the edge was often only half the measured."}, "notes": ["Local fields would lower the index and the absorption most for light polarised perpendicular to its layers. In our tests on four layered semiconductors, that index less the one within the layers was 0.2 to 0.6 too high, so a large birefringence may be half the real one, and a small one many times too small or of the wrong sign.", "Coordinates of k are in the reciprocal axes of the conventional cell.", "The remaining notes are on the crystal's structure and ground state.", "The gap in r²SCAN+rVV10 is typically 20 to 30% too narrow, by our tests."], "values": {"refractive_index_at_long_wavelengths": 1.88, "electronic_permittivity": 3.54, "refractive_index_at_589_nm": 1.93, "refractive_index_at_589_nm_by_polarisation": {"along a": 2.1, "along b": 1.7, "along c": 1.98}, "birefringence_at_long_wavelengths": 0.358, "birefringence_at_589_nm": 0.396, "abbe_number": 23, "onset_of_direct_absorption_at_1_per_μm_eV": 4.72, "onset_above_band_gap_eV": 0.05, "onset_of_direct_absorption_at_10_per_μm_eV": 4.83, "direct_absorption_at_589_nm_per_μm": 0, "efficiency_of_an_ideal_solar_cell_0.5_μm_thick_by_direct_absorption_percent": 0.0}, "structure": {"cell": {"a": 7.872, "b": 9.461, "c": 6.375}, "sites": [["Ag", "4b", 0.25, 0.1395, 0], ["C", "4b", 0.25, 0.5525, 0.0734], ["C", "4b", 0.25, 0.6247, 0.8824], ["C", "8c", 0.0955, 0.6599, 0.789], ["N", "4b", 0.25, 0.0053, 0.7337], ["N", "8c", 0.0355, 0.1892, 0.2169]], "relaxed_in": "r²SCAN+rVV10", "starting_structure": "a calculated one from the Materials Project"}, "ground_state": {"method": "r²SCAN+rVV10", "program": "dft", "energy_above_hull_meV_per_atom": 525, "magnetic_order": "none"}, "notes_on_the_results": {"notes": ["Every transition is moved up by 1.00 eV, which makes the least direct gap 4.71 eV, as in HSE06. The band gap in HSE06 is 4.67 eV, and without phonons nothing is absorbed between the two.", "The transition across r²SCAN+rVV10's least direct gap, at a point near k = (0.33, 0, 0), is weak: its Kane energy 2|p|²/m is 0.10 eV, as a mean over polarisations (0.00 along a, 0.30 along b and 0.00 along c). The first transition at that point whose mean Kane energy is 1 eV or more lies 0.98 eV higher.", "The polarisations' onsets lie close together: their spread, from where one reaches 1 per μm to where all do, is 0.07 eV.", "Up to 12 eV, the mean ε₂, smoothed, has peaks of 8.4 at 5.9 eV, 4.1 at 8.7 eV and 2.3 at 10.6 eV.", "The onsets share the error of HSE06's gap. In our tests on crystals other than halides to which it gave 4 to 6 eV, HSE06 missed 14 measured band gaps by 0.4 eV on average, nearly always too narrow, and 28 edges of absorption by as much, either way."]}, "run_times": {"this_property": ["HSE06 single point with band energies (16 atoms, 3×3×3 k-mesh, bands at 6 k-points): 22 s on 16 vCPUs (AMD EPYC).", "r²SCAN+rVV10 single point with independent-particle optics, 2 runs (16 atoms, 75 k-points): 37 s (1 k-point for the optics, 29 empty bands) and 2.2 min (51 empty bands) on 4 vCPUs (AMD EPYC).", "Together these used 17 vCPU-minutes."]}}